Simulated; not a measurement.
{"formula": "FeVSe2", "space_group": "P-4m2", "property": "relaxed structure and formation energy", "method": {"name": "r²SCAN+rVV10", "program": "dft", "known_error": "On layered crystals in our tests, it missed measured formation enthalpies by 0.08 eV per atom and volumes by 1.9% on average. Its competing phases and elements may have used any of our builds. Put on one zero, their energies agreed within 0.13 meV per atom in nine of ten, but about one magnetic run in fifty ended in another state."}, "notes": ["A learned potential took the relaxation's first steps, and DFT finished it. No distortion of lower symmetry was looked for, except any that an order of spins or orbitals brings, so the crystal may be unstable against one.", "The hull is built from a list of measured and predicted phases of these elements, in the same method. Most of those were relaxed by a learned potential and then loosely by DFT, which in a few left the potential's cell as it was.", "In our tests the cohesive energies of 22 transition metals missed by 0.4 eV per atom on average, and a compound carries its elements' errors in proportion.", "The states at the Fermi level are averaged over about 0.1 eV.", "The formation energy is relative to ferromagnetic bcc Fe, bcc V and trigonal Se.", "Our list of phases has no other structure of this formula, so none was compared.", "Without a U, r²SCAN+rVV10 can turn an insulating sulfide or selenide with moments into a metal, as r²SCAN did GaV₄S₈ in our tests, though most such metals had no gap in HSE06 either.", "r²SCAN+rVV10 can give a metal moments that are too large, or that the real one lacks, and can choose the wrong order.", "r²SCAN puts the magnetic metals Cr, Fe and Co too low in energy beside many of their compounds, so this crystal's energy above the hull may be too high."], "caution": "Some of these results are doubtful; see the notes after them.", "values": {"formation_energy_eV_per_atom": -0.617, "energy_above_hull_meV_per_atom": 126, "cohesive_energy_eV_per_atom": 4.43, "band_gap_eV": 0.0, "states_at_fermi_level_per_eV_per_atom": 0.41, "unenhanced_sommerfeld_coefficient_mJ_per_K2_per_mol_of_atoms": 0.96, "density_g_per_cm3": 5.32, "volume_Å3_per_atom": 20.67, "magnetic_order": "ferrimagnetic", "kind_of_order_is_decided_in_this_method": false, "net_moment_μB_per_formula_unit": 1.0, "dimensions_of_bonding": 2, "is_polar": false, "nearest_neighbours_Å": {"Fe–Se": 2.46, "V–Se": 2.46}, "neighbours": {"Fe": "4 Se at 2.46 Å and 4 V at 2.64 Å [FeSe₄ tetrahedron, angles 99 to 115°]", "V": "4 Se at 2.46 Å and 4 Fe at 2.64 Å [VSe₄ tetrahedron, angles 99 to 115°]", "Se": "2 Fe at 2.46 Å and 2 V at 2.46 Å"}, "shortest_distances_of_other_pairs_Å": {"Fe–Fe": 3.73, "V–V": 3.73}, "lowest_mixture_of_other_formulas": [{"formula": "V3Se4", "space_group": "C2/m", "share_of_atoms": 0.583, "formation_energy_eV_per_atom": -1.055, "structure_is_from": "the Materials Project"}, {"formula": "FeSe", "space_group": "P4/nmm", "share_of_atoms": 0.333, "formation_energy_eV_per_atom": -0.382, "structure_is_from": "the Materials Project"}, {"formula": "Fe", "share_of_atoms": 0.083}], "energy_above_that_mixture_meV_per_atom": 126}, "structure": {"cell": {"a": 3.73, "c": 5.943}, "sites": [["Fe", "1a", 0, 0, 0], ["V", "1b", 0.5, 0.5, 0], ["Se", "2g", 0, 0.5, 0.2695]], "relaxed_in": "r²SCAN+rVV10", "before_relaxation": {"source": "a calculated one from the Alexandria database", "space_group": "P-4m2", "cell": {"a": 3.698, "c": 6.485}, "sites": [["Fe", "1a", 0, 0, 0], ["V", "1b", 0.5, 0.5, 0], ["Se", "2g", 0, 0.5, 0.2486]]}}, "notes_on_the_results": {"notes": ["Through its 4 Se, Fe shares edges with 4 V, and corners with 4 Fe (Fe–Se–Fe 99°). Through its 4 Se, V shares edges with 4 Fe, and corners with 4 V (V–Se–V 99°).", "The strongest bonds, judged by their lengths, form layers, and the shortest contact between those is Se–Se at 3.80 Å.", "The magnetic order is undecided, since the lowest states are too close to rank with confidence."]}, "run_times": {"relaxation_and_ground_state": ["The learned potential PET-OMat, first guess at the structure, which DFT may not use (4 atoms): 8 s on 4 vCPUs (AMD EPYC).", "r²SCAN+rVV10 single point, 5 runs (spin-polarised): from 55 s (4 atoms, 128 k-points) to 3.5 min (8 atoms, 256 k-points, light settings) on 4 vCPUs (AMD EPYC), summing to 11 min.", "r²SCAN+rVV10 relaxation, 5 runs (spin-polarised): from 14 s (4 atoms, 486 k-points, 7 steps) to 84 s (16 atoms, 648 k-points, 5 steps) on 16 vCPUs (AMD EPYC), summing to 3.7 min.", "r²SCAN+rVV10 single point, 8 runs (light settings): from 7 s (4 atoms, 512 k-points) to 27 s (8 atoms, 256 k-points, spin-polarised) on 4 vCPUs (AMD EPYC), summing to 2.1 min.", "r²SCAN+rVV10 single point, 6 runs (spin-polarised, light settings): from 9 s (8 atoms, 256 k-points) to 15 s (16 atoms, 128 k-points) on 16 vCPUs (AMD EPYC), summing to 76 s.", "r²SCAN+rVV10 single point with band energies, 6 runs (4 atoms, 2,592 k-points, spin-polarised): from 12 s (bands at 6 k-points) to 22 s (bands at 260 k-points) on 16 vCPUs (AMD EPYC), summing to 90 s.", "Together these used 2.6 vCPU-hours."]}}